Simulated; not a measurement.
{"formula": "Y3Mg2Rh3Zn", "space_group": "Amm2", "property": "optical response and colour of a metal", "method": {"name": "r²SCAN", "program": "dft", "known_error": "In our tests on 21 metals, its reflectance near 633 nm missed the measured one by 4 percentage points in the median, but by 19 to 28 in copper, TiN and AuAl₂, and in an earlier test by 38 in VN."}, "notes": ["The spectrum is that of independent particles, without local fields or spin–orbit coupling. The free electrons' damping isn't calculated, but taken as 0.1 eV. The transitions between bands are smeared by 0.1 eV, and their lifetimes, which would smooth peaks and dips, are left out.", "A reflectance is a flat surface's at normal incidence, and the colour is that of its mirror reflection in daylight. They and ε are means over polarisations. The film is free-standing and has that mean ε, and the sunlight is AM1.5G. The sphere is far smaller than the wavelength, and a value for a range is a mean over photon energy. The dip is the lowest clear local minimum from 390 to 750 nm, and its place is only rough.", "The lowest plasmon is taken as the first energy at which ε₁ rises through zero with an ε₂ under 2, or under 5 if that zero is sharp. The strongest peak of energy loss can lie far higher. Over 8 eV ε₁ often grazes zero, so the plasmon can be many eV wide, and another zero could have counted. Its energy hasn't been tested against measurement."], "values": {"unscreened_plasma_energy_of_free_electrons_eV": 3.51, "least_unscreened_plasma_energy_over_polarisations_eV": 3.27, "polarisation_of_plasmon_and_onset": "along a", "lowest_plasmon_eV": 12.51, "interband_onset_eV": null, "reflectance_percent": {"450 nm": 57, "550 nm": 55, "633 nm": 55, "650 nm": 57}, "permittivity_at_633_nm": {"ε1": -2.8, "ε2": 18}, "dip_in_reflectance": {"wavelength_nm": 600, "reflectance_percent": 54}, "interband_ε2": {"0.5 eV": 51, "0.75 eV": 46, "1 eV": 43, "1.25 eV": 41, "1.5 eV": 26, "2 eV": 18, "3 eV": 13, "5 eV": 5.5}, "plasmonic_quality_−ε1/ε2_at_633_nm": 0.16, "colour_CIELAB": {"L*": 79, "a*": -1, "b*": -2, "C*": 2}, "sunlight_absorbed_by_an_opaque_piece_percent": 38, "daylight_through_a_10_nm_film_percent": 23, "width_of_hyperbolic_range_eV": 0.0, "absorption_of_a_small_sphere_in_water_um2_per_um3": {"400 to 700 nm": 16, "700 to 1350 nm": 4.7}, "mean_interband_ε2_from_800_to_2500_nm": 41}, "structure": {"cell": {"a": 3.981, "b": 12.5, "c": 7.21}, "sites": [["Y", "2a", 0, 0, 0], ["Y", "4d", 0, 0.2008, 0.3645], ["Mg", "4e", 0.5, 0.1198, 0.6953], ["Rh", "2a", 0, 0, 0.561], ["Rh", "4e", 0.5, 0.1666, 0.0735], ["Zn", "2b", 0.5, 0, 0.329]], "relaxed_in": "r²SCAN", "starting_structure": "a calculated one from the Open Quantum Materials Database"}, "ground_state": {"method": "r²SCAN", "program": "dft", "energy_above_hull_meV_per_atom": 8, "magnetic_order": "none"}, "notes_on_the_results": {"notes": ["The free electrons' plasma energy is 3.51 eV (3.7 along a, 3.5 along b and 3.3 along c). The plasmon is given for light polarised along a, where the crystal conducts best. That polarisation's ε₁ first rises through zero at 0.94 eV, but with an ε₂ of 29 that is too damped to count as a plasmon. The lowest zero that is sharp, or has little loss, is the plasmon at 12.51 eV.", "For light polarised along a, the ε₂ of the transitions between bands is already over 1 at 0.3 eV, the lowest energy that is looked at, so no onset is given. A clear window, in which it stays under 1 just above the plasmon, is looked for only where the plasmon lies under 5 eV.", "At 633 nm, depending on the polarisation, it reflects 56% along a, 54% along b and 56% along c, a contrast of 2 points.", "The absorption of a small sphere of it in water has no strong, clear peak between 0.5 and 5 eV, but rises to 97 μm² per μm³ by 5 eV. The sphere's plasmon needs ε₁ near −3.5 and a small ε₂.", "From 0.54 eV to 0.94 eV, ε₁ is negative for one polarisation and positive for another, and that is the widest of several such stretches. But to count as hyperbolic it has to be larger in size than ε₂ in both, and no such range is 0.05 eV wide. Within that stretch it comes nearest at 0.71 eV, where ε is −17 + 40i along a, −0.21 + 50i along b and 15 + 56i along c."]}, "run_times": {"this_property": ["r²SCAN single point with independent-particle optics (9 atoms, 360 k-points, 180-point k-mesh for the optics, 142 bands, k·p interpolation between the k-points): 2.0 min on 4 vCPUs (AMD EPYC)."]}}